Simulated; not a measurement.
{"formula": "LaPtCuAl5", "space_group": "Imm2", "property": "orbital make-up of the electronic states", "method": {"name": "r²SCAN, with Löwdin's projections of the states", "program": "our DFT code", "known_error": "In our tests on 61 crystals, our DFT code and VASP agreed within 0.05 eV on a centre and 1 point on a share nine times in ten, but another choice of orbitals often changes a share by 10 to 60% of itself, and typically moves a centre by 0.1 eV, or by 0.3 for an early metal's d and 0.7 for a metal's p."}, "notes": ["Our DFT code projects the states on free atoms' orbitals, made orthogonal by Löwdin's method, and our own script averages over energy, so counts and shares are approximate.", "A shell's centre is the mean energy of the middle 80% of its filled states, over all its element's atoms, and its marks are the means around their 10% and 90% points. Its count includes its share of the bonds, so a formally empty shell has one too.", "Energies are from the Fermi level, and states are counted down to −12 eV, or −17 for La 5d and Al 3p. A shell may have gaps between its marks, so its centre is a mean and needn't be a level. Weight in a distant band can pull a mark far out, and the centre too.", "Densities of states are of both spins, and are converged to about 5%, except beside narrow peaks and in dips. Those at the Fermi level are averaged over about 0.1 eV, so beside a steep edge they take in its tail.", "The rest of the states lies in shells that aren't named, such as most elements' outer s, or in no orbital, as between the atoms. Most metals' empty p shells aren't projected on, so their neighbours' counts and shares take in part of that weight.", "The d shell of La is wide enough to take in part of the neighbours' states, so its weight in the filled states and at the Fermi level can be too high.", "The f shell of La is empty in the free atom, so its count is mixed in from other states, and its weight in the filled states and at the Fermi level depends much on the projection.", "These states are calculated without spin–orbit coupling, which would split Pt 5d."], "values": {"filled_shells": {"La 5d": {"electrons_per_atom": 2.2, "centre_eV": -2.53, "lower_mark_eV": -6.3, "upper_mark_eV": -0.5}, "La 4f": {"electrons_per_atom": 0.2, "centre_eV": -1.64, "lower_mark_eV": -4.8, "upper_mark_eV": -0.2}, "Pt 5d": {"electrons_per_atom": 9.0, "centre_eV": -4.67, "lower_mark_eV": -6.1, "upper_mark_eV": -2.6}, "Cu 3d": {"electrons_per_atom": 9.7, "centre_eV": -4.17, "lower_mark_eV": -4.9, "upper_mark_eV": -3.2}, "Al 3p": {"electrons_per_atom": 2.2, "centre_eV": -3.74, "lower_mark_eV": -7.9, "upper_mark_eV": -0.9}}, "states_at_the_fermi_level_per_eV_per_atom": 0.31, "mean_states_per_eV_per_atom_in_ranges_from_the_fermi_level": {"−1.5 to 0 eV": 0.34, "−0.3 to 0 eV": 0.32, "0 to 0.3 eV": 0.3, "0 to 1.5 eV": 0.35}, "shares_at_the_fermi_level_percent": {"Al 3p": 48, "La 5d": 22, "Pt 5d": 6, "La 4f": 4, "Cu 3d": 4, "the rest": 16}, "states_at_the_fermi_level_per_eV_per_atom_of_its_element": {"La 5d": 0.55, "La 4f": 0.11, "Pt 5d": 0.14, "Cu 3d": 0.092, "Al 3p": 0.24}}, "structure": {"cell": {"a": 4.098, "b": 7.202, "c": 9.815}, "sites": [["La", "2a", 0, 0, 0], ["Pt", "2b", 0, 0.5, 0.2338], ["Cu", "2b", 0, 0.5, 0.7494], ["Al", "2b", 0, 0.5, 0.9883], ["Al", "4d", 0, 0.1873, 0.3434], ["Al", "4d", 0, 0.1883, 0.6486]], "relaxed_in": "r²SCAN", "starting_structure": "a calculated one from the Open Quantum Materials Database"}, "ground_state": {"method": "r²SCAN", "program": "our DFT code", "energy_above_hull_meV_per_atom": 18, "magnetic_order": "none"}, "notes_on_the_results": {"notes": ["Within 1.5 eV of the Fermi level the density of states, per eV and atom and averaged over about 0.1 eV, is highest (0.69) at the upper end of that range. Within 1.5 eV of the Fermi level it is lowest (0.21) at +0.65 eV."]}, "run_times": {"this_property": ["Our DFT code, r²SCAN single point with density of states (8 atoms, 10×10×10 k-mesh, 18×18×18 k-mesh for the density of states): 49 s on 16 vCPUs (AMD EPYC)."]}}